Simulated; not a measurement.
{"formula": "MoSe2", "space_group": "P6_3/mmc", "property": "a dopant's or impurity's charge states, levels and formation energy", "of": {"defect": "Gd on Mo's site"}, "series": ["Guests on Mo's site in MoSe2 (P6_3/mmc)", "Gd on Mo's site in different crystals"], "results": {"r²SCAN+rVV10": {"method": {"name": "r²SCAN+rVV10 supercell at one k-point, searched from several starting structures in PBEsol, corrected for its size, and set against HSE06's band edges, with the energies of the states that are stable or nearly so from a larger supercell of 114 atoms at four k-points, with the 4f electrons of Gd held in the core, as many as Gd³⁺ has", "program": "VASP 6.6.1 for the supercells and the alignment of the band edges, and our DFT code for the host's permittivities, gap in HSE06 and competing phases, with our own scripts for the search, the relaxations and the size correction", "known_error": "As it's run here, 23 levels of single acceptors were 0.20 eV from measured ones on average, or 48% of their mean depth, and mostly too deep. It gave no value for 1 more, which may be the harder ones. The tests of the method as it's run here weren't blind: the calculation, and our rules for which values count, were refined after results on those cases had been seen, though nothing was fitted to them. With earlier builds and no larger supercell, a blind test missed our pass mark on 15 acceptors, whose depths were 0.20 eV from measured ones on average (75% of the mean depth), and mostly too large. Any level at which the 4f shell of Gd gains or loses an electron is missing, and so is any charge that needs one. Formation energies were checked only for 8 interstitial 3d metals in Si, and were 0.43 eV (16%) from measured ones on average, and mostly too low.", "formation_energies": "They are VASP's, all raised by 0.03 eV, which is our DFT code's difference from it on single points at a charge of −2, each with its own elements. That is because VASP's PAW files here are lighter."}, "values": {"host_band_gap_in_HSE06_eV": 1.39, "stable_charges": [0, -1, -2, -3], "transition_levels": [{"charges": "0/-1", "above_valence_band_eV": 0.33, "below_conduction_band_eV": 1.06}, {"charges": "-1/-2", "above_valence_band_eV": 0.66, "below_conduction_band_eV": 0.74}, {"charges": "-2/-3", "above_valence_band_eV": 1.09, "below_conduction_band_eV": 0.3}], "formation_energy_with_fermi_level_at_valence_band_top_eV": {"+1": 0.46, "0": 0.31, "-1": 0.64, "-2": 1.3, "-3": 2.39}, "formation_energy_with_fermi_level_in_mid_gap_eV": -0.1, "growth_for_these_energies": {"chemical_potentials_from_elements_at_0_K_eV": {"Gd": 0.0, "Mo": 0.0}}, "unpaired_electrons_outside_4f_shells": {"0": null, "-1": null, "-2": 1, "-3": 0}, "capture_of_a_carrier": {"check_of_the_relaxation_energy": {"method": "r²SCAN+rVV10 in VASP, on its own structures, corrected for each cell's size", "in_the_first_supercell_at_one_k_point_eV": 0.02, "in_114_atoms_with_four_k_points_eV": 0.04}, "charge_before": 0, "captures": "electron", "zero_phonon_line_eV": 1.06, "relaxation_energy_eV": 0.02, "mean_phonon_energy_meV": null, "huang_rhys_factor": null, "classical_barrier_to_nonradiative_capture_eV": null, "emission_peak_if_radiative_eV": 1.04, "emission_width_at_300_K_eV": 0.08}}, "bader_charges": {"method": "Bader's partition of r²SCAN+rVV10's density in our DFT code, on VASP's structures and spins, in units of e. They are usually much smaller than formal charges.", "by_the_cell's_charge": {"0": {"guest": 1.57, "atom_that_it_replaces": 1.07, "nearest_neighbours": [{"element": "Se", "count": 6, "mean_charge": -0.65, "in_the_perfect_crystal": -0.53}]}, "−1": {"guest": 1.55, "atom_that_it_replaces": 1.07, "nearest_neighbours": [{"element": "Se", "count": 6, "mean_charge": -0.68, "in_the_perfect_crystal": -0.53}]}, "−2": {"guest": 1.52, "atom_that_it_replaces": 1.07, "nearest_neighbours": [{"element": "Se", "count": 6, "mean_charge": -0.71, "in_the_perfect_crystal": -0.53}]}, "−3": {"guest": 1.5, "atom_that_it_replaces": 1.07, "nearest_neighbours": [{"element": "Se", "count": 6, "mean_charge": -0.74, "in_the_perfect_crystal": -0.53}]}}}, "second_code": {"method": "Our DFT code repeated the stable states in r²SCAN+rVV10 as single points on VASP's structures and spins, with its own PAW files and its own energies of the elements. It then searched each for a lower electronic state, with the spin free and the atoms held. The structures, the band edges, any change in a larger supercell and any hydrogen-like estimate are taken from the first calculation, so those aren't checked.", "levels_above_valence_band": {"(0/−1)": {"VASP_eV": 0.33, "dft_eV": 0.34, "difference_as_percent_of_the_gap": 0.6}, "(−1/−2)": {"VASP_eV": 0.66, "dft_eV": 0.66, "difference_as_percent_of_the_gap": 0.4}, "(−2/−3)": {"VASP_eV": 1.09, "dft_eV": 1.09, "difference_as_percent_of_the_gap": 0.1}}, "formation_energy_from_the_elements_in_mid_gap": {"VASP_eV": -0.13, "dft_eV": -0.1, "difference_as_percent": 24.4}, "search_by_charge": {"0": "It found no state more than 0.05 eV lower.", "−1": "It found no state more than 0.05 eV lower.", "−2": "It found no state more than 0.05 eV lower.", "−3": "It found no state more than 0.05 eV lower."}}, "g0w0": {"method": "Our DFT code ran G₀W₀ from r²SCAN, without spin–orbit coupling, on the host's own cell, with a k-mesh of 5×5×2, and on the defect's closed shells, with the supercell's 54 sites and one k-point. A closed shell's quasiparticle gives the level with the atoms held, and our own code corrects that for the cell's size, taking its charge as a point. It also adds the change that treating the layers as dielectric slabs makes to r²SCAN+rVV10's level in that cell. VASP's energy of the relaxation that follows is added where an electron leaves, and subtracted where one arrives. A level that takes several electrons at once is the mean of its steps. These levels weren't converged in the cell's size or checked against measurements, and a d or f level can depend strongly on the functional from which G₀W₀ starts.", "host's_gap_eV": 1.3, "levels": {"(−2/−3)": {"r²SCAN+rVV10's_level_as_percent_of_HSE06's_gap": 78, "G₀W₀'s_level_above_its_valence_band_eV": 1.13, "as_percent_of_its_gap": 87, "steps": [{"from_charge": -3, "to_charge": -2, "G₀W₀'s_level_with_the_atoms_held_eV": 1.09, "r²SCAN+rVV10's_relaxation_energy_eV": 0.02, "change_in_a_larger_supercell_eV": 0.01}]}}}}, "HSE06": {"method": {"name": "HSE06 supercell at one k-point, with the atoms relaxed from where r²SCAN+rVV10 left them after a search in PBEsol, and also from where the other hybrid did, and corrected for its size, with r²SCAN+rVV10's changes of energy in a larger supercell of 114 atoms at four k-points, with the 4f electrons of Gd held in the core, as many as Gd³⁺ has", "program": "Our DFT code, after the semilocal runs in VASP 6.6.1, with our own scripts for the search, the relaxations and the size correction", "known_error": "As it's run here, 22 levels of single acceptors were 0.12 eV from measured ones on average, or 29% of their mean depth. It gave no value for 2 more, which may be the harder ones. The tests of the method as it's run here weren't blind: the calculation, and our rules for which values count, were refined after results on those cases had been seen, though nothing was fitted to them. Any level at which the 4f shell of Gd gains or loses an electron is missing, and so is any charge that needs one."}, "values": {"host_band_gap_eV": 1.41, "stable_charges": [0, -1, -2, -3], "transition_levels": [{"charges": "0/-1", "above_valence_band_eV": 0.26, "below_conduction_band_eV": 1.16}, {"charges": "-1/-2", "above_valence_band_eV": 0.58, "below_conduction_band_eV": 0.83}, {"charges": "-2/-3", "above_valence_band_eV": 1.01, "below_conduction_band_eV": 0.4}], "capture_of_a_carrier": {"check_of_the_relaxation_energy": {"method": "r²SCAN+rVV10 in VASP, on its own structures, corrected for each cell's size", "in_the_first_supercell_at_one_k_point_eV": 0.02, "in_114_atoms_with_four_k_points_eV": 0.04}, "charge_before": 0, "captures": "electron", "zero_phonon_line_eV": 1.16, "relaxation_energy_eV": 0.03, "mean_phonon_energy_meV": null, "huang_rhys_factor": null, "classical_barrier_to_nonradiative_capture_eV": null, "emission_peak_if_radiative_eV": 1.13, "emission_width_at_300_K_eV": 0.09}}}, "DD-RSH-CAM": {"method": {"name": "DD-RSH-CAM supercell at one k-point, with the atoms relaxed from where r²SCAN+rVV10 left them after a search in PBEsol, and also from where the other hybrid did, and corrected for its size, with r²SCAN+rVV10's changes of energy in a larger supercell of 114 atoms at four k-points, with the 4f electrons of Gd held in the core, as many as Gd³⁺ has", "program": "Our DFT code, after the semilocal runs in VASP 6.6.1, with our own scripts for the search, the relaxations and the size correction", "known_error": "As it's run here, 20 levels of single acceptors were 0.53 eV from measured ones on average, or 122% of their mean depth, and mostly too deep. We count that as a miss. It gave no value for 4 more, which may be the harder ones. The tests of the method as it's run here weren't blind: the calculation, and our rules for which values count, were refined after results on those cases had been seen, though nothing was fitted to them. Any level at which the 4f shell of Gd gains or loses an electron is missing, and so is any charge that needs one."}, "values": {"host_band_gap_eV": 1.38, "stable_charges": [0, -1, -2, -3], "transition_levels": [{"charges": "0/-1", "above_valence_band_eV": 0.27, "below_conduction_band_eV": 1.11}, {"charges": "-1/-2", "above_valence_band_eV": 0.6, "below_conduction_band_eV": 0.79}, {"charges": "-2/-3", "above_valence_band_eV": 1.02, "below_conduction_band_eV": 0.36}], "capture_of_a_carrier": {"check_of_the_relaxation_energy": {"method": "r²SCAN+rVV10 in VASP, on its own structures, corrected for each cell's size", "in_the_first_supercell_at_one_k_point_eV": 0.02, "in_114_atoms_with_four_k_points_eV": 0.04}, "charge_before": 0, "captures": "electron", "zero_phonon_line_eV": 1.11, "relaxation_energy_eV": 0.03, "mean_phonon_energy_meV": null, "huang_rhys_factor": null, "classical_barrier_to_nonradiative_capture_eV": null, "emission_peak_if_radiative_eV": 1.08, "emission_width_at_300_K_eV": 0.09}}}}, "agreement": "The functionals r²SCAN+rVV10, HSE06 and DD-RSH-CAM agree that this defect can turn negative (an acceptor level), and that it is stable at a charge of 0, −1, −2 and −3. A level counts here however deep it is, and needn't dope the crystal. Of the levels that can be compared, (0/−1) differs most: r²SCAN+rVV10, HSE06 and DD-RSH-CAM put it 24%, 18% and 20% of the way up their gaps, and differ by 6% of the gap. These results aren't independent: the hybrids start from r²SCAN+rVV10's structures and spins, or from each other's, and try no other charge, and r²SCAN+rVV10 takes HSE06's band edges.", "formation_energy_from_the_elements_in_mid_gap": {"about": "The guest comes from its element at 0 K, and any atom that it replaces returns to its own, so no compound limits their chemical potentials. The Fermi level is in the middle of HSE06's gap, and each method has its own lowest charge there. The elements have r²SCAN's structures and magnetic orders in each method, but for weak moments and moves worth under 0.05 eV, and any change that r²SCAN found in a larger supercell is added in each. Unless it's noted otherwise, the r²SCAN and rev-vdW-DF2 values are VASP's, shifted by our DFT code's difference from it on single points in r²SCAN. The HSE06 value comes from the same code and supercells as its levels, with no dispersion forces. The rev-vdW-DF2 value comes from single points in VASP on r²SCAN's structures and spins, at each charge within 0.5 eV of the lowest in r²SCAN. HSE06's and rev-vdW-DF2's formation energies haven't been checked against measurements. HSE06's value rests on elemental Mo, and a hybrid is poorly suited to a metal with partly filled d bands. The 4f electrons of Gd are held in the core, in the metal too, which may move all these values alike by some tenths of an eV.", "r²SCAN+rVV10": {"program": "VASP, shifted towards our DFT code", "charge": -2, "energy_eV": -0.1}, "HSE06": {"program": "our DFT code", "charge": -2, "energy_eV": -0.04, "by_charge_with_fermi_level_at_valence_band_top_eV": {"0": 0.54, "−1": 0.79, "−2": 1.37, "−3": 2.39}}, "rev-vdW-DF2": {"program": "VASP, shifted towards our DFT code", "charge": -2, "energy_eV": 0.07}, "agreement": {"on_the_sign": "too near zero to tell", "spread_eV": 0.17}}, "explaining_quantities": {"about": "These are for the first supercell, and the charges that came out stable, except those whose energy is only an estimate. Each functional relaxes from the last one's structure, and stops once it's predicted to gain under 8 meV more (16 in r²SCAN, after its first step), so distances may be a few hundredths of an Å off its own minimum, or still the last one's. One k-point can split bonds that should be equal, by as much as 6% for a soft centre in a narrow gap, and so a splitting of that size doesn't show a real distortion. A guest's move off its site may be false too. Orbitals are Kohn–Sham ones at the supercell's one k-point, which misses the band edges, and count from that functional's own valence-band top with no correction for the cell's charge, so they aren't transition levels. The nearest atoms needn't all be bonded.", "host_band_edges_on_r²SCAN+rVV10's_structure_with_the_mean_potentials_aligned": {"r²SCAN+rVV10": {"valence_band_top_eV": 0.0, "conduction_band_bottom_eV": 0.98}, "HSE06": {"valence_band_top_eV": -0.24, "conduction_band_bottom_eV": 1.15}}, "host_static_permittivity_in_r²SCAN_principal_values": [6.8, 16.4, 16.4], "r²SCAN+rVV10": {"moments_and_shares": "within VASP's atomic spheres", "nearest_atoms_of_the_replaced_atom_Å": {"Se": [2.52, 2.52, 2.53, 2.53, 2.53, 2.53]}, "by_charge": {"0": {"is_settled": false, "no_atom_moved_in_this_functional": true, "nearest_atoms_Å": {"Se": [2.72, 2.72, 2.73, 2.73, 2.74, 2.74], "Mo": [3.38, 3.39, 3.39, 3.39, 3.39, 3.39]}, "guest_off_its_site_Å": 0.0, "largest_move_of_a_host_atom_Å": 0.22, "the_cell's_moment_μB": 3, "moment_on_the_guest_μB": 0.17, "highest_filled_orbital": {"eV": -0.22, "percent_on_the_guest": 4}, "lowest_empty_orbital": {"eV": -0.01, "percent_on_the_guest": 5}}, "-1": {"is_settled": false, "no_atom_moved_in_this_functional": true, "nearest_atoms_Å": {"Se": [2.72, 2.72, 2.74, 2.74, 2.74, 2.74], "Mo": [3.38, 3.38, 3.39, 3.39, 3.39, 3.4]}, "guest_off_its_site_Å": 0.01, "largest_move_of_a_host_atom_Å": 0.22, "the_cell's_moment_μB": 2, "moment_on_the_guest_μB": 0.12, "highest_filled_orbital": {"eV": 0.07, "percent_on_the_guest": 5}, "lowest_empty_orbital": {"eV": 0.41, "percent_on_the_guest": 7}}, "-2": {"no_atom_moved_in_this_functional": true, "nearest_atoms_Å": {"Se": [2.72, 2.72, 2.73, 2.73, 2.73, 2.73], "Mo": [3.35, 3.36, 3.36, 3.37, 3.38, 3.38]}, "guest_off_its_site_Å": 0.02, "largest_move_of_a_host_atom_Å": 0.22, "the_cell's_moment_μB": 1, "moment_on_the_guest_μB": 0.07, "highest_filled_orbital": {"eV": 0.42, "percent_on_the_guest": 7}, "lowest_empty_orbital": {"eV": 0.64, "percent_on_the_guest": 9}}, "-3": {"no_atom_moved_in_this_functional": true, "nearest_atoms_Å": {"Se": [2.7, 2.72, 2.73, 2.73, 2.73, 2.73], "Mo": [3.35, 3.35, 3.36, 3.36, 3.37, 3.37]}, "guest_off_its_site_Å": 0.01, "largest_move_of_a_host_atom_Å": 0.2, "the_cell's_moment_μB": 0, "highest_filled_orbital": {"eV": 0.7, "percent_on_the_guest": 9}, "lowest_empty_orbital": {"eV": 1.17, "percent_on_the_guest": 0}}}}, "HSE06": {"moments_and_shares": "Hirshfeld's and Voronoi's, in our DFT code", "nearest_atoms_of_the_replaced_atom_Å": {"Se": [2.51, 2.51, 2.51, 2.51, 2.52, 2.52]}, "by_charge": {"0": {"nearest_atoms_Å": {"Se": [2.72, 2.72, 2.74, 2.73, 2.74, 2.74], "Mo": [3.39, 3.39, 3.39, 3.39, 3.39, 3.39]}, "guest_off_its_site_Å": 0.0, "largest_move_of_a_host_atom_Å": 0.23, "the_cell's_moment_μB": 3, "moment_on_the_guest_μB": 0.21, "highest_filled_orbital": {"eV": -0.28, "percent_on_the_guest": 2}, "lowest_empty_orbital": {"eV": 0.34, "percent_on_the_guest": 5}}, "-1": {"nearest_atoms_Å": {"Se": [2.72, 2.72, 2.73, 2.73, 2.74, 2.74], "Mo": [3.38, 3.39, 3.39, 3.39]}, "guest_off_its_site_Å": 0.01, "largest_move_of_a_host_atom_Å": 0.24, "the_cell's_moment_μB": 2, "moment_on_the_guest_μB": 0.15, "highest_filled_orbital": {"eV": 0.05, "percent_on_the_guest": 5}, "lowest_empty_orbital": {"eV": 0.85, "percent_on_the_guest": 7}}, "-2": {"nearest_atoms_Å": {"Se": [2.71, 2.71, 2.73, 2.73, 2.73, 2.73], "Mo": [3.34, 3.36, 3.37, 3.37]}, "guest_off_its_site_Å": 0.04, "largest_move_of_a_host_atom_Å": 0.23, "the_cell's_moment_μB": 1, "moment_on_the_guest_μB": 0.08, "highest_filled_orbital": {"eV": 0.47, "percent_on_the_guest": 7}, "lowest_empty_orbital": {"eV": 1.17, "percent_on_the_guest": 7}}, "-3": {"nearest_atoms_Å": {"Se": [2.71, 2.72, 2.72, 2.72, 2.73, 2.73], "Mo": [3.35, 3.36, 3.36, 3.36, 3.37, 3.37]}, "guest_off_its_site_Å": 0.01, "largest_move_of_a_host_atom_Å": 0.22, "the_cell's_moment_μB": 0, "highest_filled_orbital": {"eV": 0.79, "percent_on_the_guest": 7}, "lowest_empty_orbital": {"eV": 1.51, "percent_on_the_guest": 0}}}}, "DD-RSH-CAM": {"moments_and_shares": "Hirshfeld's and Voronoi's, in our DFT code", "nearest_atoms_of_the_replaced_atom_Å": {"Se": [2.51, 2.51, 2.52, 2.52, 2.52, 2.52]}, "by_charge": {"0": {"nearest_atoms_Å": {"Se": [2.73, 2.73, 2.75, 2.74, 2.75, 2.75], "Mo": [3.39, 3.39, 3.39, 3.39, 3.39, 3.39]}, "guest_off_its_site_Å": 0.0, "largest_move_of_a_host_atom_Å": 0.24, "the_cell's_moment_μB": 3, "moment_on_the_guest_μB": 0.2, "highest_filled_orbital": {"eV": -0.27, "percent_on_the_guest": 2}, "lowest_empty_orbital": {"eV": 0.36, "percent_on_the_guest": 5}}, "-1": {"nearest_atoms_Å": {"Se": [2.73, 2.73, 2.74, 2.74, 2.75, 2.75], "Mo": [3.38, 3.39, 3.39, 3.39, 3.4]}, "guest_off_its_site_Å": 0.02, "largest_move_of_a_host_atom_Å": 0.25, "the_cell's_moment_μB": 2, "moment_on_the_guest_μB": 0.14, "highest_filled_orbital": {"eV": 0.06, "percent_on_the_guest": 5}, "lowest_empty_orbital": {"eV": 0.84, "percent_on_the_guest": 8}}, "-2": {"nearest_atoms_Å": {"Se": [2.72, 2.72, 2.74, 2.74, 2.74, 2.74], "Mo": [3.34, 3.36, 3.36, 3.37]}, "guest_off_its_site_Å": 0.03, "largest_move_of_a_host_atom_Å": 0.24, "the_cell's_moment_μB": 1, "moment_on_the_guest_μB": 0.07, "highest_filled_orbital": {"eV": 0.45, "percent_on_the_guest": 8}, "lowest_empty_orbital": {"eV": 1.14, "percent_on_the_guest": 7}}, "-3": {"nearest_atoms_Å": {"Se": [2.72, 2.73, 2.73, 2.73, 2.74, 2.74], "Mo": [3.35, 3.36, 3.36, 3.36, 3.37, 3.37]}, "guest_off_its_site_Å": 0.01, "largest_move_of_a_host_atom_Å": 0.23, "the_cell's_moment_μB": 0, "highest_filled_orbital": {"eV": 0.75, "percent_on_the_guest": 8}, "lowest_empty_orbital": {"eV": 1.51, "percent_on_the_guest": 0}}}}}, "structure": {"host": {"relaxed_in": "r²SCAN+rVV10", "relaxed_by": "our DFT code", "cell": {"a": 3.305, "c": 13.093}, "sites": [["Mo", "2c", "1/3", "2/3", 0.25], ["Se", "4f", "1/3", "2/3", 0.6234]], "starting_structure": "a calculated one from the Materials Project"}, "defect_in_r²SCAN+rVV10": {"supercell_vectors_Å": [[9.916, 0.0, 0.0], [4.958, 8.588, 0.0], [0.0, 0.0, 13.093]], "the_16_nearest_atoms_from_the_guest_by_charge_Å": {"0, not settled": [["Se", -1.81, -1.04, 1.74], ["Se", -1.81, -1.04, -1.74], ["Se", 1.83, -1.05, 1.74], ["Se", 1.82, -1.05, -1.74], ["Se", 0.0, 2.11, 1.74], ["Se", 0.0, 2.11, -1.74], ["Mo", -3.38, -0.04, 0.0], ["Mo", -1.73, -2.91, 0.0], ["Mo", 3.39, -0.05, 0.0], ["Mo", 1.65, 2.96, 0.0], ["Mo", -1.65, 2.96, 0.0], ["Mo", 1.74, -2.91, 0.0], ["Se", 0.01, -3.79, -1.63], ["Se", 0.01, -3.79, 1.63], ["Se", -3.28, 1.9, -1.63], ["Se", -3.28, 1.91, 1.63]], "-1, not settled": [["Se", -1.81, -1.04, 1.74], ["Se", -1.81, -1.04, -1.74], ["Se", 1.82, -1.06, -1.74], ["Se", 1.83, -1.06, 1.74], ["Se", -0.01, 2.11, 1.74], ["Se", 0.0, 2.12, -1.74], ["Mo", -1.72, -2.91, 0.0], ["Mo", -3.38, -0.04, 0.0], ["Mo", 3.39, -0.07, 0.0], ["Mo", 1.63, 2.98, 0.0], ["Mo", 1.72, -2.93, 0.0], ["Mo", -1.67, 2.96, 0.0], ["Se", 3.27, 1.89, 1.62], ["Se", 3.27, 1.89, -1.62], ["Se", -3.3, 1.9, 1.63], ["Se", -3.3, 1.9, -1.63]], "-2": [["Se", -1.81, -1.03, 1.75], ["Se", -1.8, -1.03, -1.76], ["Se", 1.82, -1.02, -1.75], ["Se", 1.83, -1.03, 1.74], ["Se", 0.01, 2.11, 1.73], ["Se", 0.01, 2.11, -1.74], ["Mo", -1.71, -2.89, -0.01], ["Mo", -3.36, -0.01, -0.01], ["Mo", 1.74, -2.88, -0.01], ["Mo", 3.37, 0.0, -0.01], ["Mo", 1.66, 2.94, -0.01], ["Mo", -1.63, 2.96, -0.01], ["Se", 0.02, -3.77, 1.63], ["Se", 0.02, -3.77, -1.64], ["Se", -3.27, 1.92, 1.63], ["Se", -3.27, 1.93, -1.64]], "-3": [["Se", -1.79, -1.03, -1.75], ["Se", -1.79, -1.03, 1.77], ["Se", 1.82, -1.03, -1.75], ["Se", 1.82, -1.03, 1.76], ["Se", 0.02, 2.1, -1.75], ["Se", 0.01, 2.09, 1.76], ["Mo", 1.72, -2.88, 0.01], ["Mo", -1.7, -2.89, 0.01], ["Mo", -1.64, 2.93, 0.0], ["Mo", -3.36, -0.02, 0.0], ["Mo", 1.65, 2.94, 0.0], ["Mo", 3.37, -0.04, 0.01], ["Se", 0.01, -3.79, -1.63], ["Se", 0.02, -3.79, 1.64], ["Se", -3.28, 1.91, -1.63], ["Se", -3.28, 1.92, 1.64]]}}}, "notes": {"on all the methods": ["Charges from +1 to −3 were calculated, in a supercell of 54 atoms whose images lie 9.9 Å apart. There, at one mean-value k-point, away from Γ, VASP relaxed 50 defect structures with PBEsol, and then, with r²SCAN+rVV10, the best at each charge that the defect held. A relaxation stops, often at its first step in the second functional, once it is predicted to gain under 4 meV more in the first or 8 meV in the second (16 after its first step), and that gain is counted. One that runs out of steps may have up to 50 meV left. The size correction (after Kumagai and Oba) uses a static permittivity of 6.8 to 16.4 by axis. That correction takes the crystal as uniform, and served for the search's comparisons of sites, structures and spins in PBEsol and r²SCAN+rVV10, and for relaxation energies. For the formation energies and levels it was then replaced, in each functional and supercell, by a like correction for a Gaussian charge in a stack of dielectric slabs, one for each layer, with 0.6 Å of vacuum between them and the same overall permittivities. That includes a dipole across the nearest gap between layers, whose size was matched to the far atoms' potentials. None of the tests against measurements used the slabs. Of the structures in PBEsol, 28 began from random distortions, at charges of +1, 0, −1, −2 and −3. Where PBEsol left other forms near the best there, the lowest few were relaxed in r²SCAN+rVV10 too. That stage found no clearly lower state that is counted.", "This Gd has its usual valence at a charge of −1, so at −3 the last electrons may be trapped on the host's atoms beside it.", "Only the nearest neighbours are listed, so longer bonds may be left out.", "Every value leaves out spin–orbit coupling, which in r²SCAN+rVV10 hardly changes the host's gap.", "The host was relaxed with its symmetry kept. On a coarser k-mesh that both codes took, VASP's gap with the supercell's PAW files differs from our DFT code's in HSE06 by −0.001 eV (−0.1%), and in DD-RSH-CAM by +0.014 eV (+1.0%).", "DD-RSH-CAM's share of exact exchange comes from the electronic permittivity in r²SCAN, and wasn't made self-consistent. Fitted to the screening in the random-phase approximation on r²SCAN's bands, its inverse range is 1.35 Å⁻¹.", "The search can still miss a lower structure. In 91 settled defects of a random sample, twelve further random starting structures at each charge that they held lowered the least energy at some Fermi level by over 0.1 eV in 11, in r²SCAN's first supercell. The median of those falls was 0.4 eV (17% of the gap), and the largest 1.9 eV. Counting unstable charges too, 27 of 424 states fell by over 0.1 eV. This record's values include no such further random structures.", "To scale any error here, 0.1 eV is 7.2% of this crystal's gap in HSE06. The tests and other runs of ours that the methods' notes cite mostly used earlier builds of the programs."], "on r²SCAN+rVV10": ["Aligned by the mean electrostatic potential, HSE06's valence-band top lies 0.24 eV below r²SCAN+rVV10's, and its conduction-band bottom 0.18 eV above r²SCAN+rVV10's, whose gap is 0.98 eV with the supercell's settings. Unless it is said below, a deep level stays put while those edges move, so its depth changes by that edge's shift.", "With r²SCAN+rVV10, VASP also relaxed the states that are stable or nearly so in a larger supercell, of 114 atoms whose images lie 14.4 Å apart, and corrected them likewise. That changed their energies by −0.27 eV at +1, −0.28 eV at 0, −0.26 eV at −1, −0.32 eV at −2 and −0.31 eV at −3. In that cell they and the perfect crystal were last relaxed with four k-points in place of one, which by itself changed their energies by up to 0.02 eV. But at +1 the run with four can't be used, as it didn't finish, moved the far atoms too or brought one of the defect's levels into a band. So the energy there is less sure, and takes that change from the nearest charge that has its own. The results include those changes, while the structures and the relaxation that follows a capture are the first cell's. Any other charge takes the change of the nearest one that was repeated. Counting from the valence-band top, the first cell alone gave (0/−1) at 0.31 eV; (−1/−2) at 0.72 eV; (−2/−3) at 1.08 eV. A still larger cell might move the formation energy by up to as much again, either way.", "No positive state was found to be stable in the gap (though the crossing (+1/0) lies only 0.15 eV inside the valence band).", "At a charge of −1, with two unpaired electrons and 75% of the atoms' spin on five Mo, it has 6 Se at 2.73 Å, where Mo had 6 Se at 2.53 Å. At a charge of 0, with three unpaired electrons and 88% of the atoms' spin on six Mo and one Gd, it has 6 Se at 2.73 Å, where Mo had 6 Se at 2.53 Å. At a charge of −2, with one unpaired electron and 75% of the atoms' spin on four Mo and one Gd, it has 6 Se at 2.72 Å, where Mo had 6 Se at 2.53 Å. At a charge of −3, it has 6 Se at 2.70 to 2.73 Å, where Mo had 6 Se at 2.53 Å.", "At a charge of 0 the defect can capture an electron from the conduction-band bottom, which frees 1.06 eV. The atoms then move, by 0.6 amu^½ Å in mass-weighted distance, and give 0.02 eV to phonons, so the emission peaks at 1.04 eV. They relax too little within the cell for the phonons' energy to be told from noise, but by a classical estimate the band is 0.08 eV wide at half its height at 300 K. As it came, that energy is 27 meV, for a Huang–Rhys factor of 0.8, which is only for information. The two states' parabolas cross 12.9 eV up, which is the classical barrier to capture without light. Any error in HSE06's gap passes into these energies. This isn't the light of a transition within Gd's own d or f shells, which wasn't calculated. With so little relaxation the barrier can't be told from noise either. In our tests of an earlier version of this method in GaN, emission peaks were 0.15 to 0.9 eV too low, or 4 to 26% of its gap.", "Each layer's mean position in its plane was held, since in a supercell one defect can make whole layers slide, as it couldn't in a large crystal. The spin isn't settled, since in the first supercell, with one unpaired electron the charge of 0 lies only about 0.03 eV higher than with three; and with no unpaired electrons the charge of −1 lies only about 0.10 eV higher than with two. The 4f electrons of Gd are held in the core, so any band edge, level or trapping that they would bring is left out.", "The formation energies count from the elements at 0 K, and not from a real growth, since a compound that limits that is held out so that predictions can be checked on it. So they don't tell how readily the defect forms, and may be below zero."], "on HSE06": ["Our DFT code then relaxed the perfect cell and eight of the defect's structures in HSE06, on the same lattice but without dispersion forces. The perfect cell's atoms moved by up to 0.02 Å, which gained 0.16 eV, and the defect's structures were given the same moves beforehand. The valence-band top and the gap of 1.41 eV are HSE06's by our DFT code for the crystal's own cell, whose atoms were relaxed likewise, but on a k-mesh and with its symmetry kept. That widened the gap by 0.02 eV.", "At each structure's end our DFT code searched for a lower electronic state, with the net spin free. The atoms were held in that search, so it can miss a state that is lower only once they have moved. At a charge of +1 the state that counts is that search's, with opposed moments and no net spin, and lies 0.06 eV below the state with no net spin from which the search began, which is part of its gain on relaxing.", "At a charge of +1 the defect was also relaxed from the structure and spin that it has in DD-RSH-CAM, which gave no clearly lower state that it holds tightly.", "With r²SCAN+rVV10, VASP also relaxed the states that are stable or nearly so in a larger supercell, of 114 atoms whose images lie 14.4 Å apart, and corrected them likewise. That changed their energies by −0.27 eV at +1, −0.28 eV at 0, −0.26 eV at −1, −0.32 eV at −2 and −0.31 eV at −3. In that cell they and the perfect crystal were last relaxed with four k-points in place of one, which by itself changed their energies by up to 0.02 eV. But at +1 the run with four can't be used, as it didn't finish, moved the far atoms too or brought one of the defect's levels into a band. So the energy there is less sure, and takes that change from the nearest charge that has its own. HSE06 wasn't run in that cell, and its energies at those charges are given the same changes. Any other charge takes the change of the nearest one that was repeated.", "As the Fermi level rises through the gap, the defect's charge goes from 0 to −1, then −2, then −3. (0/−1) lies 0.26 eV above the valence-band top and 1.16 eV below the conduction-band bottom. (−1/−2) lies 0.58 eV above the valence-band top and 0.83 eV below the conduction-band bottom. (−2/−3) lies 1.01 eV above the valence-band top and 0.40 eV below the conduction-band bottom. No positive state was found to be stable in the gap (though the crossing (+1/0) lies only 0.22 eV inside the valence band).", "Counting from the valence-band top, the study from r²SCAN+rVV10's energies, in HSE06's gap of 1.39 eV on r²SCAN's structure, has (0/−1) at 0.33 eV; (−1/−2) at 0.66 eV; (−2/−3) at 1.09 eV.", "At a charge of −1, with two unpaired electrons and 75% of the atoms' spin on five Mo, it has 6 Se at 2.73 Å, where Mo had 6 Se at 2.51 Å. At a charge of 0, with three unpaired electrons and 83% of the atoms' spin on six Mo and one Gd, it has 6 Se at 2.73 Å, where Mo had 6 Se at 2.51 Å. At a charge of −2, with one unpaired electron and 67% of the atoms' spin on three Mo, it has 6 Se at 2.71 to 2.73 Å, where Mo had 6 Se at 2.51 Å. At a charge of −3, it has 6 Se at 2.72 Å, where Mo had 6 Se at 2.51 Å.", "The defect's own relaxation in HSE06 gained 0.12 eV at +1, 0.01 eV at 0, 0.01 eV at −1, 0.03 eV at −2 and 0.01 eV at −3.", "At a charge of 0 the defect can capture an electron from the conduction-band bottom, which frees 1.16 eV. The atoms then move, by 0.7 amu^½ Å in mass-weighted distance, and give 0.03 eV to phonons, so the emission peaks at 1.13 eV. They relax too little within the cell for the phonons' energy to be told from noise, but by a classical estimate the band is 0.09 eV wide at half its height at 300 K. As it came, that energy is 27 meV, for a Huang–Rhys factor of 1.1, which is only for information. The two states' parabolas cross 10.6 eV up, which is the classical barrier to capture without light. Any error in HSE06's gap passes into these energies. This isn't the light of a transition within Gd's own d or f shells, which wasn't calculated. With so little relaxation the barrier can't be told from noise either. This hybrid's light, as it's calculated here, wasn't checked against measurement.", "Each layer's mean position in its plane was held, since in a supercell one defect can make whole layers slide, as it couldn't in a large crystal. The 4f electrons of Gd are held in the core, so any band edge, level or trapping that they would bring is left out."], "on DD-RSH-CAM": ["Our DFT code then relaxed the perfect cell and eight of the defect's structures in DD-RSH-CAM, on the same lattice but without dispersion forces. The perfect cell's atoms moved by up to 0.02 Å, which gained 0.14 eV, and the defect's structures were given the same moves beforehand. The valence-band top and the gap of 1.38 eV are DD-RSH-CAM's by our DFT code for the crystal's own cell, whose atoms were relaxed likewise, but on a k-mesh and with its symmetry kept. That widened the gap by 0.02 eV. DD-RSH-CAM's share of exact exchange falls from 100% at short range to 8% at long range, which is the inverse of the crystal's electronic permittivity, and is half way between at 0.4 Å. Where a band edge is made of d levels whose shell isn't full, DD-RSH-CAM's gap can be far too wide: by 1 to 3 eV in the monoxides from MnO to NiO (Liu et al., 2020, J. Phys.: Condens. Matter 32, 015502). In our tests it is 0.7 eV too wide in TiO₂, whose shell is empty, and in LiCoO₂, whose cobalt has no moment, it is 6.5 eV where HSE06 gives 4.2.", "At each structure's end our DFT code searched for a lower electronic state, with the net spin free. The atoms were held in that search, so it can miss a state that is lower only once they have moved. At a charge of +1 it found a state 0.05 eV lower, with a net moment of 0.0 μB, which isn't counted, since the host's atoms take moments in it.", "At a charge of +1 the defect was also relaxed from the structure and spin that it has in HSE06, which gave no clearly lower state that it holds tightly.", "With r²SCAN+rVV10, VASP also relaxed the states that are stable or nearly so in a larger supercell, of 114 atoms whose images lie 14.4 Å apart, and corrected them likewise. That changed their energies by −0.27 eV at +1, −0.28 eV at 0, −0.26 eV at −1, −0.32 eV at −2 and −0.31 eV at −3. In that cell they and the perfect crystal were last relaxed with four k-points in place of one, which by itself changed their energies by up to 0.02 eV. But at +1 the run with four can't be used, as it didn't finish, moved the far atoms too or brought one of the defect's levels into a band. So the energy there is less sure, and takes that change from the nearest charge that has its own. DD-RSH-CAM wasn't run in that cell, and its energies at those charges are given the same changes. Any other charge takes the change of the nearest one that was repeated.", "As the Fermi level rises through the gap, the defect's charge goes from 0 to −1, then −2, then −3. (0/−1) lies 0.27 eV above the valence-band top and 1.11 eV below the conduction-band bottom. (−1/−2) lies 0.60 eV above the valence-band top and 0.79 eV below the conduction-band bottom. (−2/−3) lies 1.02 eV above the valence-band top and 0.36 eV below the conduction-band bottom. No positive state was found to be stable in the gap (though the crossing (+1/0) lies only 0.26 eV inside the valence band).", "Counting from the valence-band top, the study from r²SCAN+rVV10's energies, in HSE06's gap of 1.4 eV, has (0/−1) at 0.33 eV; (−1/−2) at 0.66 eV; (−2/−3) at 1.09 eV. That puts (0/−1) 1.06 eV, (−1/−2) 0.74 eV and (−2/−3) 0.30 eV below HSE06's conduction-band bottom.", "At a charge of −1, with two unpaired electrons and 76% of the atoms' spin on five Mo, it has 6 Se at 2.74 Å, where Mo had 6 Se at 2.51 Å. At a charge of 0, with three unpaired electrons and 84% of the atoms' spin on six Mo and one Gd, it has 6 Se at 2.74 Å, where Mo had 6 Se at 2.51 Å. At a charge of −2, with one unpaired electron and 64% of the atoms' spin on three Mo, it has 6 Se at 2.73 Å, where Mo had 6 Se at 2.51 Å. At a charge of −3, it has 6 Se at 2.73 Å, where Mo had 6 Se at 2.51 Å.", "The defect's own relaxation in DD-RSH-CAM gained 0.05 eV at +1, 0.01 eV at 0, 0.01 eV at −1, 0.03 eV at −2 and 0.01 eV at −3.", "At a charge of 0 the defect can capture an electron from the conduction-band bottom, which frees 1.11 eV. The atoms then move, by 0.7 amu^½ Å in mass-weighted distance, and give 0.03 eV to phonons, so the emission peaks at 1.08 eV. They relax too little within the cell for the phonons' energy to be told from noise, but by a classical estimate the band is 0.09 eV wide at half its height at 300 K. As it came, that energy is 27 meV, for a Huang–Rhys factor of 1.0, which is only for information. The two states' parabolas cross 10.5 eV up, which is the classical barrier to capture without light. Any error in DD-RSH-CAM's gap passes into these energies. This isn't the light of a transition within Gd's own d or f shells, which wasn't calculated. With so little relaxation the barrier can't be told from noise either. This hybrid's light, as it's calculated here, wasn't checked against measurement.", "Each layer's mean position in its plane was held, since in a supercell one defect can make whole layers slide, as it couldn't in a large crystal. The 4f electrons of Gd are held in the core, so any band edge, level or trapping that they would bring is left out."]}, "run_times": ["HSE06 single point, with a search for lower states, in our DFT code, 2 runs (54 atoms): 1,082 to 2,447 s each on 8 vCPUs (Intel Xeon).", "HSE06 relaxation, with a search for lower states, in our DFT code, 9 runs (54 atoms): 516 to 8,470 s each on 8 vCPUs (AMD EPYC, Intel Xeon).", "HSE06 band edges of the host in our DFT code, 2 runs (6 atoms): 8 to 11 s each on 16 vCPUs (AMD EPYC, Intel Xeon).", "HSE06 relaxation of the host's own cell in our DFT code (6 atoms): 10 s on 8 vCPUs (AMD EPYC).", "DD-RSH-CAM single point, with a search for lower states, in our DFT code, 2 runs (54 atoms): 1,404 to 1,833 s each on 8 vCPUs (Intel Xeon).", "DD-RSH-CAM relaxation, with a search for lower states, in our DFT code, 9 runs (54 atoms): 497 to 6,605 s each on 8 vCPUs (AMD EPYC, Intel Xeon).", "DD-RSH-CAM band edges of the host in our DFT code, 2 runs (6 atoms): 8 to 22 s each on 16 vCPUs (AMD EPYC, Intel Xeon).", "DD-RSH-CAM relaxation of the host's own cell in our DFT code (6 atoms): 13 s on 8 vCPUs (AMD EPYC).", "HSE06 single point of a reference in our DFT code, 2 runs (1 to 2 atoms): 19 to 26 s each on 8 vCPUs (AMD EPYC).", "r²SCAN+rVV10 single point, with a search for lower states, in our DFT code, 5 runs (54 atoms): 181 to 732 s each on 8 vCPUs (AMD EPYC, Intel Xeon).", "r²SCAN+rVV10 single point of a reference in our DFT code, 2 runs (1 to 2 atoms): 6 to 8 s each on 8 vCPUs (AMD EPYC).", "G₀W₀ of the host in our DFT code (6 atoms): 8 s on 16 vCPUs (AMD EPYC).", "G₀W₀ of a doped supercell in our DFT code (54 atoms): 84 s on 16 vCPUs (Intel Xeon)."]}